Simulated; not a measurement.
{"formula": "La2Pd3CuZn4", "space_group": "P-4m2", "property": "electric field gradients and quadrupole couplings", "method": {"name": "r²SCAN", "program": "our DFT code", "known_error": "In our tests on 74 crystals, 83 quadrupole couplings of various elements lay typically 10% from the measured ones, and within 25% four times in five, though small ones can be far off."}, "notes": ["The gradients are for atoms at rest. Vzz is the tensor's principal value of largest size. A coupling is the size of eQVzz/h, for the isotope's tabulated quadrupole moment Q (Stone, IAEA, INDC(NDS)-0833, 2021). A site's number counts its element's sites in the structure's order."], "caution": "Some of these results are doubtful; see the notes after them.", "structure": {"cell": {"a": 4.325, "c": 10.228}, "sites": [["La", "2g", 0, 0.5, 0.2417], ["Pd", "1a", 0, 0, 0], ["Pd", "2g", 0, 0.5, 0.6328], ["Cu", "1b", 0.5, 0.5, 0], ["Zn", "1c", 0.5, 0.5, 0.5], ["Zn", "1d", 0, 0, 0.5], ["Zn", "2g", 0, 0.5, 0.8791]], "relaxed_in": "r²SCAN", "starting_structure": "a calculated one from the Alexandria database"}, "values": {"sites": {"La": {"Vzz_1e21_V_per_m2": 1.99, "asymmetry": 0.31, "isotope": "139La", "quadrupole_coupling_size_MHz": 9.93, "highest_NQR_line_MHz": 2.11}, "Pd1": {"Vzz_1e21_V_per_m2": 7.44, "asymmetry": 0.0, "isotope": "105Pd", "quadrupole_coupling_size_MHz": 119, "highest_NQR_line_MHz": 35.6}, "Pd2": {"Vzz_1e21_V_per_m2": -5.04, "asymmetry": 0.09, "isotope": "105Pd", "quadrupole_coupling_size_MHz": 80.4, "highest_NQR_line_MHz": 24.1}, "Cu": {"Vzz_1e21_V_per_m2": 2.4, "asymmetry": 0.0, "Vzz_axis": "along c", "isotope": "63Cu", "quadrupole_coupling_size_MHz": 12.8, "highest_NQR_line_MHz": 6.39}, "Zn1": {"Vzz_1e21_V_per_m2": 0.82, "asymmetry": 0.0, "isotope": "67Zn", "quadrupole_coupling_size_MHz": 2.43, "highest_NQR_line_MHz": 0.729}, "Zn2": {"Vzz_1e21_V_per_m2": null}, "Zn3": {"Vzz_1e21_V_per_m2": -2.34, "asymmetry": 0.6, "isotope": "67Zn", "quadrupole_coupling_size_MHz": 6.91, "highest_NQR_line_MHz": 1.95}}}, "ground_state": {"method": "r²SCAN", "program": "our DFT code", "energy_above_hull_meV_per_atom": 43, "magnetic_order": "none"}, "notes_on_the_results": {"notes": ["In 10²¹ V/m², Vzz comes out as +0.07 (asymmetry 0.00) at Zn2. That isn't given as a value, since it changes much with the k-points.", "By Löwdin's projections, Cu's d orbitals hold 9.78 electrons, and dxy + dx²−y² − (dxz + dyz)/2 − dz² is +0.01, with z along the axis of Vzz. These counts move charge from anions to cations, so they compare only between sites with like neighbours, and to about 0.03 electron. A positive imbalance makes Vzz more positive, but uneven p orbitals, which aren't counted, often outweigh it.", "The gradient at Pd1 and Pd2 is what is left of large parts that cancel. In our repeats of gradients over 0.3 × 10²¹ V/m² that passed our other checks, our DFT code's and VASP's sizes differed by over a quarter at 3 of 36 sites of Pd and 12 of 55 of Pt.", "At La, Pd1, Pd2, Zn1 and Zn3, a coarser mesh of k-points may change the gradient by up to a quarter, or by 0.04 × 10²¹ V/m² where it is small."]}, "run_times": {"this_property": ["Our DFT code, r²SCAN single point with electric field gradients (10 atoms, 2,048 k-points): 37 s on 16 vCPUs (AMD EPYC).", "Our DFT code, r²SCAN single point with electric field gradients (10 atoms, 968 k-points): 83 s on 4 vCPUs (AMD EPYC).", "Our DFT code, r²SCAN single point (10 atoms, 486 k-points): 54 s on 4 vCPUs (AMD EPYC).", "Together these used 19 vCPU-minutes."]}}